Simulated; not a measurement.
{"what": "The passage of one Se atom through monolayer h-BN with a 21.8° tilt boundary of pentagons and heptagons, with B–B bonds.", "series": ["Non-metal atoms through monolayer h-BN with a 21.8° tilt boundary of pentagons and heptagons, with B–B bonds (the atom changes)", "Se atoms through openings in monolayer h-BN (the opening changes)"], "method": "Plane-wave PAW DFT in VASP 6.6.1, with Gaussian smearing of 0.01 eV, and a correction of the energy for the cell's dipole. Structures, and every value that names no other method, are from r²SCAN+rVV10 on Γ alone, at its own lattice constant. Structures, paths and vibrations are on quicker settings (450 eV, coarser grids and softer datasets), and the values under energies are single points at 500 eV. At each minimum and top the next lower total moment was tried too. So was the next higher, if the free guest and the empty sheet have that much, if moments were opposed, or if the gap for turning a spin was under 1.2 eV. Where a low-lying state had two or more unpaired electrons on separate atoms, one start with those opposed was tried as well. The values of HSE06+D3(BJ), rev-vdW-DF2, RPBE+D3(0) are single points at those structures, from r²SCAN+rVV10's lowest spin state and any of another total within 0.4 eV, and not their own minima or saddles. D3 is added by the library dftd3, with no three-body term. The periodic cell is neutral, with one guest, and the sheet free-standing, with no substrate or field. Spin is collinear, with no spin–orbit coupling. Energies are static, with no zero-point or thermal terms, except where they say so.", "search": "The learned potential PET-MAD-S 1.6 proposed the structures: it dropped the atom on up to ten spots of each face (or of one, where they're alike) and put it at 16 random places in the sheet, all within 2.3 Å of the defect's middle, and relaxed 11 ways through, of which 2 had their minima relaxed in DFT. The minima and tops given here were then relaxed in r²SCAN+rVV10, with every atom free and the cell fixed, by our own optimiser. A hop's images were roughly relaxed across it, each with a spring to its proposed place, and its saddle was then converged with no spring. A saddle's order was tested only in the guest's own vibrations. The atom was also dropped into the widest channel in r²SCAN+rVV10 itself, and straight over the potential's best landing if that lay within the sheet and no other drop had reached it. The path is the lowest over all those hops, which may be joined through copies by symmetry. Hops that looked far lower than the highest weren't climbed. No path was tried on which the atom stays behind in place of one of the sheet's, or carries one away, so a lower route may exist.", "lab_check": "This kind missed its only measured barrier: r²SCAN+rVV10 gives 4.2 eV for H through flat graphene, four times the 1.0 eV that one lab infers for it (Sun et al., arXiv:1912.09220), perhaps of another process. H's binding to graphene is within 3% of a value inferred from its lifetime on graphite, and Si's bond in graphene's vacancy within 4% of its imaged length. Six of seven observed sites or moments are right. The exception is H on h-BN, which is seen on B in a thin film, and here rests unbonded. Nothing is checked for the chalcogenides, or for a barrier at a defect.", "known_errors": "The search can miss a lower path or minimum. Two random cases that were searched again, harder and from another seed, gave the same within 1 meV, which is too few to say how often. The cell's size is still untested for atoms. The other functionals are at the main one's lattice constant, so part of their spread is strain. In graphene and h-BN, RPBE gains about 0.8 eV for each Å by which the sheet's bonds lengthen in all, which can be most of a low barrier, and rev-vdW-DF2 a third of that. ", "definitions": "A minimum counts if the guest has pulled none of the sheet's atoms from its place and lies within 3.1 Å of the defect's axis, or else only where no other was found. A landing is the lowest such one that an atom dropped from that side relaxed into, which can lie within the sheet, or any lower one on the paths at over 0.5 Å from the middle on that side, if the way from there has the same top. A barrier is the path's top over that landing, so it leaves out the energy to get away again afterwards. The binding energy is the free atom's and the empty sheet's, less that of the deepest minimum that counts, which needn't lie on the path. A height is over the sheet's middle plane, as that lies about the atom. ", "empty_sheet": {"cell": "B48N48", "lattice_constant_A": 2.498, "faces_are_alike": false, "widest_straight_channel_radius_to_the_nuclei_A": 1.59, "buckling_A": 2.22, "cell_moment_muB": 0, "gap_between_the_cells_levels_at_Γ_eV": {"r²SCAN+rVV10": 3.36, "HSE06+D3(BJ)": 4.17}, "about": "The cell holds two opposed boundaries, 9.7 Å apart. Its sides were relaxed beforehand in another program (our DFT code), and scaled to this lattice constant. The second boundary has the other element's like bonds, and the gap can be its."}, "free_atom_moment_muB": {"r²SCAN+rVV10": 2.0, "HSE06+D3(BJ)": 2.0, "rev-vdW-DF2": 2.0, "RPBE+D3(0)": 2.0}, "outcome": "In r²SCAN+rVV10 the top lies 3.1 eV over the free atom, so a landed atom leaves the sheet more easily than it passes, unless leaving has as high a barrier, which wasn't calculated.", "energies": {"barrier_from_above_eV": {"r²SCAN+rVV10": 5.59, "HSE06+D3(BJ)": 5.64, "rev-vdW-DF2": 5.44, "RPBE+D3(0)": 5.4}, "barrier_from_below_eV": {"r²SCAN+rVV10": 4.68, "HSE06+D3(BJ)": 4.84, "rev-vdW-DF2": 4.44, "RPBE+D3(0)": 4.26}, "binding_energy_eV": {"r²SCAN+rVV10": 2.52, "HSE06+D3(BJ)": 2.45, "rev-vdW-DF2": 2.58, "RPBE+D3(0)": 2.47}, "top_over_the_free_atom_eV": {"r²SCAN+rVV10": 3.07, "HSE06+D3(BJ)": 3.19, "rev-vdW-DF2": 2.87, "RPBE+D3(0)": 2.93}, "deepest_minimum_over_an_adatom_on_the_perfect_sheet_eV": {"r²SCAN+rVV10": -2.07, "HSE06+D3(BJ)": -1.97, "rev-vdW-DF2": -1.91, "RPBE+D3(0)": -2.06}, "top_over_an_adatom_on_the_perfect_sheet_eV": {"r²SCAN+rVV10": 3.52, "HSE06+D3(BJ)": 3.67, "rev-vdW-DF2": 3.53, "RPBE+D3(0)": 3.34}}, "the_guest's_vibrations_per_cm": {"about": "Harmonic, and negative where imaginary. The sheet is held still, so the top's lowest, which is taken as the one along the path, can be real. Those under about 100, or 200 for H, are within the noise.", "at_the_landing_from_above": [124, 184, 266], "at_the_top": [-85, 318, 335]}, "what_zero_point_energy_would_add_to_the_barrier_eV": 0.0, "rates": {"about": "Passages a second of an atom at the upper landing, by harmonic transition-state theory with no tunnelling: the prefactor times exp(−barrier/kT). The prefactor has only the guest's own vibrations and zero-point energy, with the sheet held still and soft or imaginary modes taken as at least 50 cm⁻¹, so it's rough, by a factor of ten or more. It leaves out getting away on the far side, and the atom's leaving, pairing or etching the sheet by easier ways.", "at_25_C": {"log10_of_the_prefactor_per_s": 12.2, "log10_of_the_rate_per_s": {"r²SCAN+rVV10": -82.3, "HSE06+D3(BJ)": -83.1, "rev-vdW-DF2": -79.8, "RPBE+D3(0)": -79.1}, "spread_in_decades": 4.1}, "at_400_C": {"log10_of_the_prefactor_per_s": 12.2, "log10_of_the_rate_per_s": {"r²SCAN+rVV10": -29.6, "HSE06+D3(BJ)": -30.0, "rev-vdW-DF2": -28.5, "RPBE+D3(0)": -28.2}, "spread_in_decades": 1.8}}, "landing_from_above": {"height_A": 2.13, "nearest_neighbours_A": {"B": [2.0, 2.0]}, "moment_in_the_guest's_paw_sphere_muB": 0.0, "guest_bader_charge_e": -0.75, "largest_move_of_a_sheet_atom_A": 0.6, "sheet_bonds_opened": ["B–B from 1.66 to 2.21 Å"], "cell_moment_muB": 0, "gap_between_the_cells_levels_at_Γ_eV": {"r²SCAN+rVV10": 3.0, "HSE06+D3(BJ)": 3.71}}, "landing_from_below": {"height_A": -2.13, "nearest_neighbours_A": {"B": [1.99, 1.99]}, "moment_in_the_guest's_paw_sphere_muB": 0.0, "guest_bader_charge_e": -0.71, "largest_move_of_a_sheet_atom_A": 1.6, "cell_moment_muB": 0, "gap_between_the_cells_levels_at_Γ_eV": {"r²SCAN+rVV10": 2.79, "HSE06+D3(BJ)": 3.58}}, "top_of_the_path": {"nearest_neighbours_A": {"B": [1.91, 1.91, 2.07]}, "moment_in_the_guest's_paw_sphere_muB": 0.0, "guest_bader_charge_e": -1.06, "largest_move_of_a_sheet_atom_A": 2.61, "sheet_bonds_opened": ["B–B from 1.66 to 3.31 Å", "B–N from 1.46 to 3.79 Å"], "cell_moment_muB": 0, "gap_between_the_cells_levels_at_Γ_eV": {"r²SCAN+rVV10": 2.81, "HSE06+D3(BJ)": 3.62}, "energy_of_deforming_the_sheet_alone_eV": 9.12}, "path": {"about": "From above to below, in r²SCAN+rVV10 on the quicker settings. Energies count from the landing from above, and the images' include the smearing's entropy. Images are only roughly relaxed, on springs, and can lie a few per cent over a saddle. Of two humps in a hop that mirror each other only one was climbed.", "steps": [{"minimum_eV": 0.0, "height_A": 2.13, "nearest_neighbours_A": {"B": [2.0, 2.0]}}, {"hop": "climbed", "top_eV": 4.53, "images_height_A": [2.13, 2.04, 1.72, 1.61, 1.39], "images_eV": [0.0, 0.24, 2.51, 4.53, 4.41], "images_cell_moment_muB": [0.0, 0.0, 0.0, 0.0, 0.0]}, {"minimum_eV": 4.41, "height_A": 1.39, "nearest_neighbours_A": {"B": [2.01, 2.02, 2.15]}}, {"hop": "climbed", "top_eV": 5.59, "images_height_A": [1.39, 0.99, 0.54, 0.26, -0.56, -1.08, -1.57, -1.82], "images_eV": [4.41, 4.76, 5.44, 5.59, 4.87, 3.97, 3.19, 2.93], "images_cell_moment_muB": [0.0, 0.0, 0.0, 0.0, 0.0, 0.0, 0.0, 0.0]}, {"minimum_eV": 2.93, "height_A": -1.82, "nearest_neighbours_A": {"B": [2.0, 2.02]}}, {"hop": "not climbed, as it looked far lower than the highest"}, {"minimum_eV": 0.95, "height_A": -2.13, "nearest_neighbours_A": {"B": [1.99, 1.99]}}], "crosses_this_far_from_the_axis_A": 1.1, "higher_paths_tops_eV": [6.38]}, "structures": {"about": "Cartesian positions in Å, from r²SCAN+rVV10, of the guest and then of 30 of the sheet's atoms about its way.", "cell": [[13.246, 0.0, 0.0], [0.0, 19.322, 0.0], [0.0, 0.0, 14.0]], "empty": ["N 2.84 1.18 1.13", "B 0.93 -3.14 0.42", "B 1.44 0.83 1.06", "B 1.44 -0.83 1.06", "N 0.45 -1.79 0.73", "B 3.67 0.00 1.07", "N 2.84 -1.18 1.12", "N 2.35 -3.44 0.37", "B 3.33 -2.42 0.67", "N 4.75 -2.55 0.50", "B -0.96 -1.41 0.69", "N -3.78 -1.18 1.12", "B -3.30 -2.42 0.67", "N -1.87 -2.55 0.50", "B -2.95 0.00 1.06", "N -1.51 0.00 0.83", "N -3.78 1.18 1.13", "B -3.30 2.42 0.67", "N 5.11 0.00 0.83", "N 0.00 -4.19 0.12", "B -1.41 -3.88 0.18", "B 2.83 -4.74 0.00", "N -1.87 2.55 0.50", "B -1.41 3.88 0.18", "N 0.45 1.79 0.73", "B -0.96 1.41 0.69", "B 0.93 3.14 0.42", "N 0.00 4.19 0.12", "N 2.35 3.44 0.37", "B 3.33 2.42 0.67"], "landing_from_above": ["Se 0.90 0.00 3.16", "N 2.86 1.20 1.27", "B 0.94 -3.12 0.37", "B 1.46 1.11 1.59", "B 1.46 -1.10 1.59", "N 0.46 -1.81 0.84", "B 3.66 0.00 1.18", "N 2.86 -1.20 1.27", "N 2.36 -3.40 0.30", "B 3.33 -2.38 0.63", "N 4.74 -2.51 0.41", "B -0.96 -1.41 0.76", "N -3.78 -1.18 1.13", "B -3.30 -2.41 0.65", "N -1.87 -2.53 0.49", "B -2.95 0.00 1.08", "N -1.51 0.00 0.87", "N -3.78 1.18 1.13", "B -3.30 2.41 0.65", "N 5.09 0.00 0.84", "N 0.00 -4.16 0.03", "B -1.41 -3.86 0.14", "B 2.83 -4.71 -0.08", "N -1.87 2.53 0.49", "B -1.41 3.86 0.14", "N 0.46 1.81 0.84", "B -0.96 1.41 0.76", "B 0.94 3.12 0.36", "N 0.00 4.16 0.03", "N 2.36 3.40 0.29", "B 3.33 2.38 0.63"], "landing_from_below": ["Se 0.82 -0.03 -2.07", "N 2.85 1.17 -0.23", "B 0.94 -3.16 0.42", "B 1.44 1.05 -0.52", "B 1.44 -1.07 -0.49", "N 0.45 -1.78 0.26", "B 3.66 -0.01 -0.08", "N 2.85 -1.18 -0.19", "N 2.35 -3.46 0.45", "B 3.33 -2.41 0.28", "N 4.75 -2.55 0.46", "B -0.96 -1.40 0.42", "N -3.78 -1.16 0.97", "B -3.29 -2.43 0.66", "N -1.86 -2.56 0.50", "B -2.94 0.00 0.86", "N -1.51 0.00 0.55", "N -3.78 1.17 0.95", "B -3.29 2.43 0.61", "N 5.09 0.00 0.31", "N 0.00 -4.25 0.39", "B -1.40 -3.92 0.35", "B 2.83 -4.80 0.30", "N -1.86 2.56 0.45", "B -1.40 3.92 0.28", "N 0.45 1.78 0.21", "B -0.96 1.40 0.39", "B 0.94 3.16 0.36", "N 0.00 4.24 0.32", "N 2.35 3.46 0.38", "B 3.33 2.41 0.23"], "top_of_the_path": ["Se 0.63 -0.87 1.35", "N 2.72 1.00 0.90", "B 1.30 -3.64 1.44", "B 1.30 0.83 0.80", "B 2.06 -1.97 2.38", "N 1.46 -3.11 2.74", "B 3.66 -0.11 1.17", "N 3.24 -1.40 1.78", "N 2.53 -3.52 0.57", "B 3.51 -2.50 0.83", "N 4.80 -2.48 0.21", "B -1.18 -1.17 0.82", "N -3.84 -1.09 1.12", "B -3.29 -2.36 0.78", "N -1.82 -2.47 0.78", "B -3.11 0.13 0.96", "N -1.73 0.15 0.60", "N -3.91 1.30 1.03", "B -3.41 2.49 0.48", "N 5.06 0.00 0.73", "N 0.12 -4.29 0.77", "B -1.28 -3.87 0.65", "B 2.92 -4.71 -0.09", "N -1.99 2.62 0.25", "B -1.49 3.93 -0.09", "N 0.33 1.78 0.37", "B -1.11 1.49 0.41", "B 0.84 3.13 0.10", "N -0.08 4.20 -0.16", "N 2.27 3.37 0.12", "B 3.22 2.31 0.44"]}, "run_times": ["r²SCAN+rVV10 relaxations of the perfect sheet's unit in VASP, at eight lattice constants (2 atoms): 412 s on 8 vCPUs (AMD EPYC).", "r²SCAN+rVV10 relaxation in VASP, with any trials of other spin states, 9 runs (96 to 97 atoms): 360 to 14,991 s each on 16 vCPUs (AMD EPYC, Intel Xeon).", "a search for resting places and paths, by the learned potential PET-MAD-S 1.6 (97 atoms): 2,607 s on 8 vCPUs (AMD EPYC).", "r²SCAN+rVV10 relaxation of one image across its path, in VASP, 20 runs (97 atoms): 687 to 2,046 s each on 16 vCPUs (AMD EPYC, Intel Xeon).", "r²SCAN+rVV10 search for a saddle in VASP, with the guest's vibrations and any trials of other spin states there, 3 runs (97 atoms): 1,781 to 2,154 s each on 16 vCPUs (AMD EPYC).", "single points in VASP, with any trials of other spin states, by r²SCAN+rVV10, rev-vdW-DF2, RPBE+D3(0), 4 runs (96 to 97 atoms): 443 to 2,707 s each on 16 vCPUs (AMD EPYC).", "single points in VASP, with any trials of other spin states, by r²SCAN+rVV10, HSE06+D3(BJ), 4 runs (96 to 97 atoms): 779 to 2,299 s each on 32 vCPUs (AMD EPYC).", "single points in VASP, with any trials of other spin states, by r²SCAN+rVV10 (96 atoms): 371 s on 16 vCPUs (Intel Xeon).", "the guest's vibrations by finite differences, in r²SCAN+rVV10, in VASP (97 atoms): 673 s on 16 vCPUs (AMD EPYC).", "single points in VASP, with any trials of other spin states, by r²SCAN+rVV10, rev-vdW-DF2, RPBE+D3(0) (1 atoms): 996 s on 8 vCPUs (AMD EPYC).", "single points in VASP, with any trials of other spin states, by r²SCAN+rVV10, HSE06+D3(BJ) (1 atoms): 788 s on 8 vCPUs (AMD EPYC).", "single points in VASP, with any trials of other spin states, by r²SCAN+rVV10 (1 atoms): 141 s on 8 vCPUs (AMD EPYC)."]}